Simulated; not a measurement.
{"formula": "C3H3F3N4", "space_group": "P2_1/c", "property": "spin–orbit splittings at the band edges", "method": {"name": "r²SCAN with spin–orbit coupling", "program": "dft", "known_error": "In our tests on 11 semiconductors with no atom heavier than tellurium, r²SCAN's split-off energies were typically 5% under the measured ones (in Carrier and Wei, arXiv:cond-mat/0403409), while its gaps are usually too narrow, and its spin splittings have had only one test against measurement (Sakano et al., arXiv:1205.3005)."}, "notes": ["The bands, and so the gap, were made self-consistent with spin–orbit coupling, with no atom moved.", "The crystal has an inversion, which with time reversal keeps every level twofold, so no band's spins are split.", "The remaining notes are on the crystal's structure and ground state.", "In a crystal of molecules, the gap in r²SCAN+rVV10 was typically 35 to 45% narrower than by G₀W₀ in our tests."], "structure": {"cell": {"a": 8.345, "b": 9.549, "c": 6.494, "beta": 89.83}, "sites": [["C", "4e", 0.0514, 0.1732, 0.2021], ["C", "4e", 0.1929, 0.6674, 0.2197], ["C", "4e", 0.3527, 0.6081, 0.1682], ["H", "4e", 0.0502, 0.0972, 0.7276], ["H", "4e", 0.2304, 0.0361, 0.1611], ["H", "4e", 0.2905, 0.2065, 0.181], ["N", "4e", 0.0047, 0.6954, 0.7767], ["N", "4e", 0.0678, 0.5826, 0.2638], ["N", "4e", 0.1625, 0.6979, 0.723], ["N", "4e", 0.2023, 0.1388, 0.1439], ["F", "4e", 0.3367, 0.5011, 0.0341], ["F", "4e", 0.4282, 0.5546, 0.334], ["F", "4e", 0.4502, 0.7043, 0.0853]], "relaxed_in": "r²SCAN+rVV10", "starting_structure": "a measured one from the Crystallography Open Database"}, "values": {"r²SCAN_gap_without_the_coupling_eV": 4.41, "r²SCAN_gap_with_the_coupling_eV": 4.41, "valence_top_at": "Γ", "conduction_bottom_at": "Γ", "valence_spin_splitting_meV": 0, "valence_spin_splitting_coefficient_α_eV_Å": 0, "conduction_spin_splitting_meV": 0, "conduction_spin_splitting_coefficient_α_eV_Å": 0}, "ground_state": {"method": "r²SCAN+rVV10", "program": "dft", "energy_above_hull_meV_per_atom": 190, "magnetic_order": "none"}, "notes_on_the_results": {"notes": ["Without the coupling, neither edge is a threefold level that lies clear of the other bands, so no split-off energy is given.", "The remaining notes are on the crystal's structure and ground state.", "Its volume ends 7% smaller than in the measured structure from which it began. The calculation leaves out thermal and zero-point expansion."]}, "run_times": {"this_property": ["r²SCAN single point, 2 runs (52 atoms): 6 s (24 k-points) and 14 s (72 k-points) on 16 vCPUs (AMD EPYC).", "r²SCAN single point with band energies, 2 runs (52 atoms, 24 k-points): 8 s (bands at 5 k-points) and 23 s (bands at 73 k-points) on 16 vCPUs.", "r²SCAN+SOC single point with band energies (52 atoms, 24 k-points, with a search for the band edges over many further k-points): 76 s on 16 vCPUs (Intel Xeon).", "Together these used 34 vCPU-minutes."]}}